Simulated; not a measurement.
{"formula": "C14H26N4O8S", "space_group": "P1", "property": "refractive index and optical absorption", "method": {"name": "r²SCAN+rVV10 by independent particles, moved to HSE06's gap, without excitons, local fields, phonons or spin–orbit coupling", "program": "dft", "known_error": "In our tests on three crystals of molecules or rare-gas atoms the refractive index was 6 to 9% too high, partly because their relaxed cells are denser than the measured ones."}, "notes": ["The onsets rest on HSE06's gap, which is too narrow in such crystals, and leave out excitons, which lower a real edge and so take back much of that error, or reverse it. In our two tests, that gap lay 0.3 and 0.4 eV above the measured edge of absorption.", "Coordinates of k are in the reciprocal axes of the conventional cell.", "The remaining notes are on the crystal's structure and ground state.", "In a crystal of molecules, the gap in r²SCAN+rVV10 was typically 35 to 45% narrower than by G₀W₀ in our tests."], "caution": "The crystal's structure or ground state is in some doubt; see the notes after the results.", "values": {"refractive_index_at_long_wavelengths": 1.58, "electronic_permittivity": 2.49, "refractive_index_at_589_nm": 1.59, "refractive_index_at_589_nm_by_polarisation": {"at 38° from c": 1.56, "at 15° from a": 1.6, "at 26° from b": 1.61}, "birefringence_at_long_wavelengths": 0.05, "birefringence_at_589_nm": 0.054, "abbe_number": 62, "onset_of_direct_absorption_at_1_per_μm_eV": 6.33, "onset_above_band_gap_eV": 0.09, "onset_of_direct_absorption_at_10_per_μm_eV": 6.88, "direct_absorption_at_589_nm_per_μm": 0, "efficiency_of_an_ideal_solar_cell_0.5_μm_thick_by_direct_absorption_percent": 0.0}, "structure": {"cell": {"a": 4.972, "b": 9.455, "c": 11.029, "alpha": 115.29, "beta": 92.39, "gamma": 97.24}, "sites": [["C", "1a", 0, 0, 0], ["C", "1a", -0.0601, 0.2407, -0.0216], ["C", "1a", 0.1417, 0.2429, 0.6252], ["C", "1a", 0.1053, 0.3651, 0.1084], ["C", "1a", 0.3865, 0.6137, 0.2019], ["C", "1a", 0.5761, 0.2113, 0.3204], ["C", "1a", 0.6834, 0.9197, 0.6487], ["C", "1a", 0.7568, 0.6382, 0.5205], ["C", "1a", 0.7518, 0.7726, 0.6607], ["C", "1a", 0.7164, 0.0961, 0.461], ["C", "1a", 0.8648, 0.1405, 0.5992], ["C", "1a", 0.7029, 0.3068, 0.9411], ["C", "1a", 0.8659, 0.8709, 0.0366], ["C", "1a", 1.0213, 0.8871, 0.1647], ["H", "1a", 0.0519, 0.6808, 0.9005], ["H", "1a", 0.121, 0.3498, 0.614], ["H", "1a", 0.2297, 0.8671, 0.1464], ["H", "1a", 0.2323, 0.278, 0.7276], ["H", "1a", 0.079, 0.2098, 0.8999], ["H", "1a", 0.2747, 0.6726, 0.2878], ["H", "1a", 0.2789, 0.1777, 0.5549], ["H", "1a", 0.4359, 0.818, 0.7861], ["H", "1a", 0.5521, 0.0929, 0.2379], ["H", "1a", 0.471, 0.6967, 0.1644], ["H", "1a", 0.3774, 0.2403, 0.3518], ["H", "1a", 0.5556, 0.606, 0.464], ["H", "1a", 0.5469, 0.5629, 0.2322], ["H", "1a", 0.6526, 0.8839, 0.0519], ["H", "1a", 0.6791, 0.2985, 0.2914], ["H", "1a", 0.73, 0.2094, 0.6696], ["H", "1a", 0.5769, 0.3466, 1.0241], ["H", "1a", 0.638, 0.0826, 1.0081], ["H", "1a", 0.8109, 0.5347, 0.5295], ["H", "1a", 0.5771, 0.2146, 0.8526], ["H", "1a", 0.9069, 0.6753, 0.4661], ["H", "1a", 0.924, 0.8011, 0.1971], ["H", "1a", 0.9549, 0.8035, 0.7171], ["H", "1a", 1.0292, 1.006, 0.2455], ["H", "1a", 0.777, 0.407, 0.9208], ["H", "1a", 1.0791, 0.9697, 0.6181], ["O", "1a", 0.1407, 0.3522, 0.2121], ["O", "1a", 0.2068, 0.4917, 0.091], ["O", "1a", 0.2421, 0.0086, 0.9778], ["O", "1a", 0.374, 0.618, 0.8836], ["O", "1a", 0.4536, 0.9568, 0.664], ["O", "1a", 0.7461, 0.2214, 0.4336], ["O", "1a", 0.6957, 0.4831, 0.72], ["O", "1a", 0.5808, 0.969, 0.3894], ["N", "1a", 0.5431, 0.7296, 0.7343], ["N", "1a", 0.8906, 0.0015, 0.6202], ["N", "1a", 0.8676, 0.7142, 0.9283], ["N", "1a", 0.8383, 0.1004, -0.0056], ["S", "1a", 0.6107, 0.6251, 0.8141]], "relaxed_in": "r²SCAN+rVV10", "starting_structure": "a measured one from the Crystallography Open Database"}, "ground_state": {"method": "r²SCAN+rVV10", "program": "dft", "energy_above_hull_meV_per_atom": 183, "magnetic_order": "none"}, "notes_on_the_results": {"notes": ["Every transition is moved up by 1.25 eV, which makes the least direct gap 6.27 eV, as in HSE06. The band gap in HSE06 is 6.24 eV, and without phonons nothing is absorbed between the two.", "The transition across r²SCAN+rVV10's least direct gap, at a point near k = (0.05, 0.44, −0.55), is forbidden or nearly so: its Kane energy 2|p|²/m is under 0.01 eV. The first transition at that point whose mean Kane energy is 1 eV or more lies 1.15 eV higher.", "Some polarisation reaches 1 per μm at 6.30 eV, and at 6.62 eV all of them do, a spread of 0.33 eV. The first polarisation lies at 54° from b and the last at 53° from c, 24° apart. In between, the strongest absorption falls back to 0.99 per μm, at 6.56 eV.", "Up to 13 eV, the mean ε₂, smoothed by 0.1 eV, has peaks of 1.1 at 7.0 eV, 1.4 at 8.0 eV and 1.8 at 9.4 eV.", "The remaining notes are on the crystal's structure and ground state.", "The crystal's relaxation moved far from the starting structure.", "Its volume ends 12% smaller and its cell's c ends 11% shorter than in the measured structure from which it began. The calculation leaves out thermal and zero-point expansion."]}, "run_times": {"this_property": ["HSE06 single point with band energies (53 atoms, 12 k-points, bands at 6 k-points): 2.2 min on 16 vCPUs (Intel Xeon).", "r²SCAN+rVV10 single point with independent-particle optics (53 atoms, 48 k-points, 197 bands, k·p interpolation between the k-points): 1.8 min on 16 vCPUs (Intel Xeon).", "r²SCAN+rVV10 single point with independent-particle optics (53 atoms, 48 k-points, 1 k-point for the optics, 83 empty bands): 41 s on 16 vCPUs (Intel Xeon).", "Together these used 75 vCPU-minutes."]}}